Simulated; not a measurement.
{"formula": "Li6Pt2Cu", "space_group": "R-3m", "property": "plasma frequency and Fermi velocity", "method": {"name": "r²SCAN", "program": "The DFT code and BoltzTraP2 26.3.1", "known_error": "In our tests on 28 metals, its plasma frequencies missed the measured ones by 13% in the median and were mostly too high, most of all in the magnets Fe and FeSn, at 1.7 and 2.6 times the measured."}, "notes": ["BoltzTraP2 interpolated the bands from 517 irreducible k-points. The sums over the Fermi surface are at 300 K, without spin–orbit coupling. The plasma frequency is Drude's, unscreened. All electrons are taken to have one mean free path λ, which isn't calculated. Correlations that make electrons heavier are left out."], "values": {"plasma_frequency_eV": 5.61, "rms_fermi_velocity_1e5_m_per_s": 7.95, "resistivity_times_mean_free_path_1e-16_ohm_m2": 13.1, "lowest_plasma_frequency_eV": 4.48, "highest_plasma_frequency_eV": 7.38, "resistivity_times_mean_free_path_along_best_axis_1e-16_ohm_m2": 8.22, "resistivity_times_mean_free_path_along_worst_axis_1e-16_ohm_m2": 18.8}, "structure": {"cell": {"a": 7.317, "c": 7.738}, "sites": [["Li", "18f", 0.3315, 0, 0], ["Pt", "6c", 0, 0, 0.1743], ["Cu", "3b", 0, 0, 0.5]], "relaxed_in": "r²SCAN", "starting_structure": "a calculated one from the Alexandria database"}, "ground_state": {"method": "r²SCAN", "program": "dft", "energy_above_hull_meV_per_atom": 0, "magnetic_order": "none"}, "notes_on_the_results": {"notes": ["The plasma frequency is 4.48 eV in the ab plane and 7.38 along c, with a root mean square of 5.61. On their own k-mesh, these sums have 0.25 states per eV and atom at the Fermi level.", "The resistivity times λ is 18.8 × 10⁻¹⁶ Ω m² in the ab plane and 8.22 along c, with a harmonic mean of 13.1."]}, "run_times": {"this_property": ["r²SCAN single point with band energies (9 atoms, 500 k-points, bands at 88 k-points): 13 s on 4 vCPUs (Intel Xeon).", "r²SCAN single point with band energies, 4 runs (9 atoms, 500 k-points): from 6 s (bands at 226 k-points) to 11 s (bands at 320 k-points) on 16 vCPUs (Intel Xeon), summing to 30 s.", "BoltzTraP2, band interpolation and Boltzmann transport, 3 runs (9 atoms, 5 bands): from 10 s (88 irreducible k-points) to 12 s (226 irreducible k-points) on 4 vCPUs (Intel Xeon), summing to 32 s.", "Together these used 11 vCPU-minutes."]}}